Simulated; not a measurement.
{"formula": "Ti5VGa3", "space_group": "P6_3/mcm", "property": "magnetocrystalline anisotropy and orbital moments", "method": {"name": "r²SCAN with spin–orbit coupling, in the projected form, by second variation, summed by tetrahedra", "program": "dft", "known_error": "On 20 ferromagnetic metals in our tests, given their measured structures and orders, it had the measured easy direction for 16 and the anisotropy constant within a factor of two for 10, but another order can reverse its sign. r²SCAN has no unique form for spins that can tilt. On 60 random magnets with small cells, in the DFT code but with smearing, older PAW data and coarser k-meshes, the spin–orbit part in its multicollinear form, which we trust less, differed from the projected form's by a median of 21%, and had the other sign for 6. In the projected form, second variation came within 10% of self-consistent runs for 56 of the 58 of those that had both."}, "notes": ["The anisotropy is for 0 K, and includes the dipolar energy. We haven't tested the orbital moments against measurements.", "An element's sites are numbered as they come in the structure.", "The remaining notes are on the crystal's structure and ground state.", "r²SCAN can give a metal moments that are too large, or that the real one lacks, and can choose the wrong order."], "caution": "Some of these results are doubtful; see the notes after them.", "values": {"anisotropy_constant_MJ_per_m3": -0.0002, "anisotropy_energy_meV_per_magnetic_atom": -0.0001, "easy_plane_at_right_angles_to": "c", "direction_is_clear_of_the_k_point_error": false, "spin_magnetisation_T": 0.13, "orbital_moments_μB": {"spins along c": {"Ti1": -0.012, "Ti2": -0.004, "V": -0.024}, "spins along [1 −1 0]": {"Ti1": -0.008, "Ti2": -0.001, "V": -0.019}}}, "structure": {"cell": {"a": 7.797, "c": 5.404}, "sites": [["Ti", "4d", "1/3", "2/3", 0], ["Ti", "6g", 0.3296, 0, 0.25], ["V", "2b", 0, 0, 0], ["Ga", "6g", 0.6647, 0, 0.25]], "relaxed_in": "r²SCAN", "starting_structure": "a calculated one from the Alexandria database"}, "ground_state": {"method": "r²SCAN", "program": "dft", "energy_above_hull_meV_per_atom": 20, "magnetic_order": "ferrimagnetic"}, "notes_on_the_results": {"notes": ["In the calculated order, spins are opposed in all of the V–V pairs at 2.70 Å. The real crystal's pattern can be another.", "Spin–orbit coupling is added to the collinear state by second variation. In r²SCAN the spin moments within atomic spheres are Ti1 1.00 and −0.18; Ti2 0.11; V 1.88 and −1.82 μB. The magnetic atoms are taken to be those of Ti1 and V.", "The spins come out lying in the plane at right angles to c. Along c they cost 0.0001 meV per magnetic atom more, so K = −0.0002 MJ/m³, to within about 0.0026 from the k-points and how they are summed. K is too near its error, so which direction is easier isn't settled.", "In meV per magnetic atom, the energy along [1 −1 0] less that along c is made of +0.0243 from spin–orbit coupling in second variation with smearing, −0.0023 from removing the smearing and −0.0221 from the dipolar fields between the atoms (without a sample's shape). Half the change in each element's spin–orbit energy is Ti +0.0094, V +0.0172, Ga −0.0024. That splits what two elements cause together equally between them, and would add up to the first part if second order were exact.", "Orbital moments are means over a site's atoms, projected on orthogonalised (Löwdin) atomic orbitals, in second variation, and positive where parallel to the atom's spin.", "The anisotropy field 2|K|/M would be 0.0039 T, but no field, magnetic hardness or energy product is given as a value, since K's sign isn't settled.", "The dipolar part is summed over the spin density of the run without spin–orbit coupling. It leaves out each atom's field on itself, taking an atom to be all the points that lie nearest to it. With touching spheres as the atoms, it would be −0.0237 meV per magnetic atom, in place of −0.0221.", "In its projected form, r²SCAN sees the spin density only along the direction that is being tested, so a tilt of the spins away from that direction has no exchange field.", "The finest k-mesh has 1,400 points. The directions' energies are summed on it by tetrahedra, which have no smearing but converge more slowly with the k-mesh. The density, the spin and orbital moments and the elements' shares have a Gaussian smearing of 0.1 eV. The PAW data and the cutoff, of 429 eV, are the defaults of the DFT code.", "The remaining notes are on the crystal's structure and ground state.", "In its magnetic order, a distortion shifts atoms by up to 0.03 Å, which is averaged out in the structure that is given."]}, "run_times": {"this_property": ["r²SCAN single point (18 atoms, 175 k-points, spin-polarised): 37 s on 8 vCPUs (Intel Xeon).", "NumPy and SciPy, dipolar sum over the spin density: 13 s on 8 vCPUs (Intel Xeon).", "r²SCAN single point with force-theorem magnetic anisotropy, continued from the converged state (18 atoms, 175 k-points, 1,400-point k-mesh for the non-self-consistent bands, spin-polarised): 7.4 min on 8 vCPUs (Intel Xeon).", "Together these used 66 vCPU-minutes."]}}